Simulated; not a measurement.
{"formula": "VNiSi", "space_group": "Pnma", "property": "altermagnetism and spin splitting", "method": {"name": "r²SCAN", "program": "dft", "known_error": "Its classing of a given order agreed with a second analysis for all 137 antiferromagnets in our tests, so it is as sure as the calculated order and structure."}, "notes": ["The remaining notes are on the crystal's structure and ground state.", "r²SCAN can give a metal moments that are too large, or that the real one lacks, and can choose the wrong order."], "values": {"is_altermagnet": false, "largest_spin_moment_within_a_sphere_μB": 1.33, "best_other_order_less_best_altermagnet_meV_per_magnetic_atom": -52}, "structure": {"cell": {"a": 5.913, "b": 3.615, "c": 6.841}, "sites": [["V", "4c", 0.0251, 0.25, 0.1754], ["Ni", "4c", 0.145, 0.25, 0.56], ["Si", "4c", 0.2666, 0.25, 0.8748]], "relaxed_in": "r²SCAN", "starting_structure": "a calculated one from the Materials Project"}, "ground_state": {"method": "r²SCAN", "program": "dft", "energy_above_hull_meV_per_atom": 0, "magnetic_order": "antiferromagnetic"}, "notes_on_the_results": {"notes": ["In the calculated order, spins are opposed in all of the V–V pairs at 3.02 Å and in all at 3.13 Å. The real crystal's pattern can be another.", "It isn't an altermagnet, since an inversion takes one spin's atoms to the other's, which makes the two spins' bands the same at every k-point. Of the orders that were searched, the best altermagnet lies 52 meV per V higher. That compares the best order of each sort on the structure and k-points of the search's rougher runs, and so leaves out what each gains by relaxing."]}}